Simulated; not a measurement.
{"formula": "BaCo(SO4)2", "space_group": "P-1", "property": "dielectric response", "method": {"name": "r²SCAN+U (U = 2.3 eV on Co) finite displacements for the vibrations and the Born charges, by forces and Berry phases, and HSE06 perturbation theory for the electronic permittivity, at 0 K, in its magnetic order", "program": "dft", "known_error": "In our tests of this method on magnetic insulators in which HSE06 gave a value, most of them with a U, the electronic permittivity was typically 5% from the measured one (12 crystals, whose mean errors reached 10%), and the static one typically 7% (15, many measured at room temperature, whose mean errors reached 21%)."}, "notes": ["Perturbation theory here doesn't take r²SCAN with spin, so the electronic permittivity is HSE06's, on the same structure.", "The indices and the reflectance, at normal incidence, hold well below the gap and above the vibrations, and the polarisability is by Clausius and Mossotti's relation. A single permittivity is a mean over directions, and the single index and the reflectance follow from the mean electronic permittivity. The principal indices are listed lowest first, and the birefringence is their spread.", "Tensors have x along a and y in the plane of a and b, and a Born tensor is that of the atom at its site's listed position, with a row for each direction of the field. An element's sites are numbered in the structure's order.", "The listed frequencies are harmonic, at Γ and transverse, with each degenerate set given once. Stability away from Γ wasn't calculated.", "The remaining notes are on the crystal's structure and ground state.", "The crystal's structure is within 0.1 Å of space group C2/m.", "In our tests on oxides, the gap in r²SCAN with a U missed measured ones by 0.5 eV on average, and was about as often too wide as too narrow.", "r²SCAN+U can choose the wrong magnetic order, or give one to a crystal that really has none.", "With a U, an order of the d orbitals can distort a crystal far more than it really does."], "structure": {"cell": {"a": 4.86, "b": 4.881, "c": 7.813, "alpha": 85.57, "beta": 85.09, "gamma": 65.11}, "sites": [["Ba", "1a", 0, 0, 0], ["Co", "1b", 0, 0, 0.5], ["S", "2i", 0.3742, 0.3754, 0.2905], ["O", "2i", 0.2396, 0.7107, 0.301], ["O", "2i", 0.2464, 0.2435, 0.4308], ["O", "2i", 0.2909, 0.7442, 0.6984], ["O", "2i", 0.3183, 0.3111, 0.1167]], "relaxed_in": "r²SCAN+U (U = 2.3 eV on Co)", "starting_structure": "a calculated one, made by putting other elements into a structure from the Materials Project or the Crystallography Open Database and relaxing it with the learned potential PET-OMat"}, "values": {"static_permittivity": 8.81, "electronic_permittivity": 2.61, "ionic_permittivity": 6.2, "refractive_index": 1.62, "principal_refractive_indices": [1.595, 1.624, 1.63], "birefringence": 0.035, "reflectance_below_the_gap": 0.055, "electronic_polarisability_Å3_per_formula_unit": 14.0, "static_permittivity_tensor": [[8.45, -2.03, -0.13], [-2.03, 12.0, -0.13], [-0.13, -0.13, 5.94]], "electronic_permittivity_tensor": [[2.57, -0.04, -0.02], [-0.04, 2.63, 0], [-0.02, 0, 2.64]], "born_charges_e": [{"site": "Ba", "mean": 2.73, "tensor": [[2.47, -0.17, -0.11], [-0.16, 2.59, -0.06], [0.19, 0.13, 3.13]]}, {"site": "Co", "mean": 2.47, "tensor": [[2.55, 0.03, 0.16], [0.04, 2.56, 0.21], [-0.32, -0.13, 2.29]]}, {"site": "S", "mean": 3.75, "tensor": [[3.7, -0.18, -0.27], [-0.22, 3.93, -0.18], [0.04, 0.05, 3.61]]}, {"site": "O1", "mean": -1.65, "tensor": [[-0.9, 0.13, -0.01], [0.12, -2.71, -0.16], [-0.02, -0.17, -1.36]]}, {"site": "O2", "mean": -1.47, "tensor": [[-1.63, -0.49, 0.75], [-0.47, -1.24, 0.49], [0.64, 0.43, -1.54]]}, {"site": "O3", "mean": -1.62, "tensor": [[-2.27, 0.73, -0.11], [0.74, -1.27, 0.04], [-0.11, 0.02, -1.33]]}, {"site": "O4", "mean": -1.6, "tensor": [[-1.41, -0.12, -0.38], [-0.12, -1.29, -0.27], [-0.49, -0.34, -2.09]]}], "infrared_active_frequencies_cm-1": [53, 66, 94, 133, 184, 187, 211, 233, 310, 440, 478, 584, 599, 656, 994, 1051, 1064, 1185], "permittivity_that_each_adds": [2.22, 0.81, 0.01, 0.72, 0.63, 0.19, 0.35, 0.41, 0.2, 0.02, 0.0, 0.04, 0.04, 0.06, 0.01, 0.18, 0.18, 0.13], "other_optical_frequencies_cm-1": [100, 139, 140, 149, 221, 285, 435, 481, 588, 598, 667, 999, 1043, 1085, 1220], "highest_polar_longitudinal_frequency_cm-1": 1276}, "ground_state": {"method": "r²SCAN+U", "program": "dft", "energy_above_hull_meV_per_atom": 19, "magnetic_order": "antiferromagnetic"}, "notes_on_the_results": {"notes": ["Of the 6.20 that the ions add to the mean permittivity, 2.22 comes from the vibration at 53 cm⁻¹ (kinetic energy 64% O and 30% Ba), 0.81 from that at 66 cm⁻¹ (61% Ba, 18% O and 14% Co) and 0.72 from that at 133 cm⁻¹ (58% O and 30% Ba). The polar vibrations' mean frequency, weighted by what each adds and taken over inverse squares, is 77 cm⁻¹.", "The lowest optical vibration's kinetic energy is 64% O and 30% Ba, and the highest one's 57% O and 43% S.", "The structure's symmetry forbids piezoelectricity.", "For comparison, the crystal was relaxed again and calculated wholly in PBEsol, with a U of 3.32 eV on Co. Its volume there is 0.9% smaller. Its gap on the k-mesh is then 3.11 eV. That gives a mean electronic permittivity of 2.91 and a static one of 12.0, with the lowest vibration at 38 cm⁻¹. That relaxation, and any run in PBEsol with phonons or Berry phases, count in this record's times, but not in its values.", "The remaining notes are on the crystal's structure and ground state.", "The crystal's relaxation began in space group C2/m with 12 atoms in the primitive cell, and didn't keep that symmetry."]}, "run_times": {"this_property": ["r²SCAN+U finite-difference Γ-point phonons with their ground state (24 atoms, 45 k-points, spin-polarised): 8.7 min on one H100 GPU.", "r²SCAN+U single point with Berry-phase polarisation, 29 runs (24 atoms, 45 k-points, spin-polarised): 3.5 to 11 min each on 4 vCPUs, summing to 2.9 h.", "r²SCAN+U single point with Berry-phase polarisation, 7 runs (24 atoms, 45 k-points, spin-polarised): 72 s to 3.3 min each on 16 vCPUs, summing to 14 min.", "r²SCAN+U single point with Berry-phase polarisation (24 atoms, 45 k-points, spin-polarised): 15 s on one H100 GPU.", "HSE06 single point (24 atoms, 12 k-points, spin-polarised): 5.2 min on 16 vCPUs (AMD EPYC).", "HSE06 DFPT permittivity and Born charges with their ground state (24 atoms, 12 k-points, spin-polarised): 8.8 min on 32 vCPUs (AMD EPYC).", "PBEsol+U single point, 4 runs (24 atoms, spin-polarised): from 12 s (16 k-points, light settings) to 32 s (45 k-points) on 4 vCPUs (Intel Xeon), summing to 81 s.", "PBEsol+U single point (24 atoms, 128 k-points, spin-polarised): 4 s on one H100 GPU.", "PBEsol+U search for the lowest filling of the orbitals, 2 runs (24 atoms, 12 k-points, spin-polarised, light settings): 10 to 89 s each on 4 vCPUs.", "PBEsol+U relaxation (24 atoms, 45 k-points, spin-polarised, 6 steps): 5 s on one H100 GPU.", "PBEsol+U single point with band energies (24 atoms, 128 k-points, bands at 146 k-points, spin-polarised): 36 s on 16 vCPUs (AMD EPYC).", "PBEsol+U single point with band energies (24 atoms, 128 k-points, bands at 45 k-points, spin-polarised): 4 s on one H100 GPU.", "PBEsol+U DFPT Γ-point phonons, permittivity and Born charges with their ground state (24 atoms, 45 k-points, spin-polarised): 1.9 min on one H100 GPU.", "Together these used 21 vCPU-hours and 11 min of an H100."]}}